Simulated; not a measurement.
{"material": "amorphous Ti₈₄Te₁₆ oxide", "nominal_atomic_percent": {"O": 66.67, "Te": 5.33, "Ti": 28.0}, "how_its_cells_were_made": "The learned potential PET-MAD-S 1.6 cooled 6 melts of about 100 atoms (starting temperature 2900 to 3200 K) at 63 to 71 K/ps, with its pressure corrected to DFT's, to 45% of their starting temperature, and then to 300 K in a few ps. VASP, in r²SCAN+rVV10 without spin, then relaxed each glass's atoms and volume at 0 K. Springs kept the hot anions from pairing. So fast a quench leaves more disorder than a real glass has, and the composition may really crystallise or unmix.", "cell": "Number 3 of 6. One cell's values scatter about the glass's.", "atoms_in_the_cell": {"O": 66, "Te": 5, "Ti": 28}, "structure": {"method": "A learned potential's quench, last relaxed in r²SCAN+rVV10 by our DFT code.", "cubic_cell_side_angstrom": 10.639, "positions_angstrom": {"O": [[2.64, 9.6, 0.76], [4.44, 6.24, 4.64], [2.56, 1.48, 1.97], [9.87, 7.56, 5.21], [1.79, 0.63, 10.05], [10.17, 10.48, 0.44], [1.56, 9.79, 2.85], [8.96, 6.83, 9.61], [8.96, 8.54, 1.34], [2.98, 6.88, 0.44], [8.15, 6.1, 1.83], [4.91, 8.71, 10.3], [8.37, 2.65, 7.16], [10.2, 0.76, 8.04], [3.31, 3.16, 6.42], [1.83, 5.29, 5.2], [6.16, 4.57, 3.4], [4.64, 0.52, 5.93], [5.99, 2.99, 1.35], [0.08, 8.49, 7.91], [5.62, 2.43, 7.59], [8.32, 9.08, 6.61], [10.19, 4.96, 0.27], [4.8, 8.23, 6.42], [10.34, 0.81, 2.66], [1.27, 3.16, 8.46], [6.87, 6.97, 4.83], [1.76, 8.76, 5.85], [5.93, 7.98, 2.43], [3.86, 9.43, 4.38], [1.25, 6.16, 9.09], [2.26, 1.28, 4.58], [8.06, 4.46, 5.08], [7.01, 10.04, 1.13], [2.81, 8.27, 8.09], [9.17, 9.38, 3.68], [7.36, 0.99, 3.05], [2.32, 0.32, 7.19], [0.64, 2.47, 0.83], [7.12, 5.1, 8.52], [8.39, 1.45, 0.82], [4.48, 10.04, 8.24], [0.81, 3.09, 3.52], [0.11, 10.5, 5.4], [1.28, 7.36, 3.48], [9.57, 2.67, 9.53], [4.86, 0.68, 0.32], [6.72, 7.88, 8.4], [9.82, 4.69, 7.8], [7.9, 4.03, 0.07], [2.62, 3.98, 0.26], [1.7, 5.25, 2.18], [6.43, 2.2, 5.06], [0.53, 2.69, 6.0], [8.59, 9.61, 9.34], [4.86, 0.79, 2.93], [3.22, 3.91, 3.58], [3.58, 7.44, 2.83], [9.1, 1.83, 4.8], [5.83, 5.64, 0.42], [7.32, 1.12, 9.14], [4.56, 6.21, 8.6], [8.56, 3.54, 2.43], [3.6, 1.84, 9.08], [0.63, 7.3, 0.96], [6.53, 9.44, 4.54]], "Te": [[1.42, 7.13, 7.49], [7.09, 1.32, 7.26], [6.26, 5.18, 5.2], [5.48, 4.78, 9.4], [6.49, 8.26, 0.67]], "Ti": [[4.96, 8.07, 8.34], [6.99, 4.68, 1.67], [2.71, 5.9, 3.71], [8.85, 10.34, 1.98], [0.64, 10.25, 7.12], [0.13, 1.47, 4.34], [6.22, 1.28, 1.44], [9.05, 0.82, 9.73], [3.03, 0.29, 3.38], [2.02, 2.52, 9.85], [3.53, 9.54, 6.37], [1.68, 5.74, 0.19], [10.21, 2.9, 7.6], [9.47, 6.9, 0.82], [8.55, 8.29, 8.29], [2.06, 3.42, 2.17], [5.94, 0.53, 4.36], [0.41, 8.64, 4.4], [7.89, 2.89, 4.1], [8.19, 8.41, 4.96], [2.04, 3.49, 5.14], [3.7, 10.51, 9.96], [5.05, 7.96, 4.08], [2.22, 8.07, 1.72], [9.45, 3.16, 0.84], [1.14, 0.37, 1.19], [8.86, 4.94, 9.3], [3.9, 1.71, 7.25]]}}, "density": {"method": "The volume that VASP's r²SCAN+rVV10 gave after the learned potential's quench.", "known_error": "It was 4% from the measured density (root mean square) in 45 oxide glasses and dense films.", "g_per_cm3": 4.18}, "thermal_conductivity": {"method": "Calculated by the harmonic theory of Allen and Feldman, in r²SCAN+rVV10 without spin, by our plane-wave PAW DFT code. That relaxed the cell's atoms again at its volume, to 0.003 eV/Å, and found its force constants by perturbation theory, at 500 eV and Γ. They were interpolated to 4×4×4 wavevectors, with the long-ranged forces of the Born charges. A mode's diffusivity sums its couplings to the others by the heat flux, and we gave that sum's delta function a Gaussian's standard deviation of 1.2 meV, which is four spacings of the lower half of the modes. The modes have Bose–Einstein statistics, and the structure is frozen at every temperature. Anharmonicity, the long free paths of sound waves, any electrons' heat and a film's interfaces are left out.", "known_error": "It usually reads low, and it failed its check on films. For about 55 bulk oxide glasses at room temperature, it gave a median 0.8 of the measured value, and 0.65 to 1.1 for eight in ten. About a quarter of those were measured as diffusivities, which we multiplied by our own heat capacities. For 19 oxide and nitride films the median was 0.8 too, but that range was 0.5 to 1.6, and it predicted the changes between one laboratory's films no better than assuming none. In–Zn and In–Ga–Zn oxides read 0.45 to 0.75, and no oxide of Hf or Zr could be checked. Other temperatures are nearly unchecked, and the cold values can be much lower still, as Si₃N₄'s was at 100 K.", "at_300_k_w_per_m_k": 0.992, "along_x_y_and_z_at_300_k_w_per_m_k": [0.956, 1.01, 1.01], "by_temperature_w_per_m_k": {"100 K": 0.442, "150 K": 0.65, "200 K": 0.802, "250 K": 0.912, "300 K": 0.992, "400 K": 1.09, "500 K": 1.15, "600 K": 1.19}}, "dielectric_response": {"method": "Perturbation theory in r²SCAN+rVV10 by our DFT code, on a shifted 2×2×2 mesh, with the ions' part from the harmonic modes at Γ. One soft mode can dominate that part in a cell.", "known_error": "These weren't themselves checked against measurements. In 356 oxide cells both constants were a median 2% above those of a method in VASP, whose static constant erred by about 25% against measured oxides. That one was 1.6 to 1.8 times too high for five of nine films with much La or Zr, and only 0.4 to 0.6 of the four highest measured constants, those of Nb₂O₅, SrTa₂O₆, LaLuO₃ and a bismuth borate.", "electronic_dielectric_constant": 5.33, "static_dielectric_constant": 26.8, "mean_born_charges_e": {"O": -2.55, "Te": 4.41, "Ti": 5.22}}, "run_times": ["r²SCAN+rVV10 relaxation, perturbation theory with a field and Allen–Feldman sums in our DFT code (99 atoms): 509 s on 16 vCPUs (AMD EPYC)."]}